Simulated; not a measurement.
{"formula": "Rb3LaF6", "space_group": "C2/m", "property": "Bader charges", "method": {"name": "r²SCAN, with Bader's analysis of the density", "program": "our DFT code", "known_error": "In our tests on over 100 crystals, our DFT code's and VASP's mean charges of an element differed by 0.01 e in the median, and by about 0.3 e at most, in perchlorates, where our DFT code's match a calculation with all the electrons."}, "notes": ["A Bader charge is not an oxidation state: in a salt it's usually smaller, and in an alloy it also counts how the atoms share the space.", "Our own script averages the atoms' charges, and gives any maximum of the density on a bond between two like atoms of a non-metal or metalloid to those atoms.", "The remaining notes are on the crystal's structure and ground state.", "The gap of a halide in r²SCAN is typically 25 to 35% too narrow, by our tests."], "values": {"mean_charges_e": {"Rb": 0.91, "La": 2.31, "F": -0.84}, "mean_basin_volumes_Å3": {"Rb": 28.2, "La": 19.2, "F": 19.8}}, "structure": {"cell": {"a": 11.75, "b": 6.83, "c": 6.876, "beta": 124.61}, "sites": [["Rb", "2a", 0, 0, 0], ["Rb", "4i", 0.2479, 0, 0.7198], ["La", "2d", 0, 0.5, 0.5], ["F", "4i", 0.2792, 0, 0.1503], ["F", "8j", 0.0754, 0.2653, 0.3516]], "relaxed_in": "r²SCAN", "starting_structure": "a calculated one from the Alexandria database"}, "ground_state": {"method": "r²SCAN", "program": "our DFT code", "energy_above_hull_meV_per_atom": 55, "magnetic_order": "none"}, "notes_on_the_results": {"notes": ["The basins leave out 2% of the cell, where the density is under 0.001 electrons per bohr³.", "The remaining notes are on the crystal's structure and ground state.", "Another structure of this formula, one from Alexandria in space group P2_1/c, lies 11 meV per atom below the crystal."]}, "run_times": {"this_property": ["Our DFT code, r²SCAN single point with Bader charges (10 atoms, 192 k-points): 16 s on 4 vCPUs (Intel Xeon)."]}}